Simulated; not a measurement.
{"formula": "K2DyTmTe4", "space_group": "P2/m", "property": "refractive index and optical absorption", "method": {"name": "r²SCAN+rVV10 by independent particles, moved to HSE06's gap, without excitons, local fields, phonons or spin–orbit coupling", "program": "our DFT code", "known_error": "We have no test with 4f electrons held in the core, and in our tests on 54 other crystals with direct gaps over 1.2 eV, it missed the refractive index measured below the gap by 3% on average."}, "notes": ["If p, d or f levels of Te form a band edge, spin–orbit coupling mixes them, which can brighten a weak or forbidden transition, though not one that parity forbids. The 4f electrons of Dy and Tm are held in the core, so every transition from or to them is missing, and the real crystal can absorb light below these onsets.", "The onsets share the error of HSE06's gap. In our tests on six semiconductors with 4f electrons in the core, HSE06's gap was narrower than the measured one, mostly an edge of absorption, by 0.35 eV on average and by up to 0.6.", "The remaining notes are on the crystal's structure and ground state.", "Dy and Tm are calculated as trivalent, with their 4f electrons held in the core, so those moments and levels are left out. Their PAW files are pslibrary's, regenerated with an added f projector that was set by agreement with VASP.", "Tm's empty 4f level may really lie below the conduction band, and narrow the gap.", "The gap in r²SCAN+rVV10 is typically 20 to 30% too narrow, by our tests.", "With spin–orbit coupling a gap in r²SCAN+rVV10 is usually too narrow, so it needn't be nearer the real one than the gap without.", "The ground state's values with spin–orbit coupling are our DFT code's without it, plus the changes that VASP finds in r²SCAN, since our DFT code can't add it with our PAW files that hold 4f electrons in the core."], "caution": "Some of these results are doubtful; see the notes after them.", "values": {"refractive_index_at_long_wavelengths": 2.5, "electronic_permittivity": 6.23, "refractive_index_at_589_nm": 2.78, "refractive_index_at_589_nm_by_polarisation": {"perpendicular to the ab plane": 2.58, "along a": 2.88, "along b": 2.88}, "birefringence_at_long_wavelengths": 0.17, "birefringence_at_589_nm": 0.304, "abbe_number": null, "onset_of_direct_absorption_at_1_per_μm_eV": 2.93, "onset_above_band_gap_eV": 1.0, "onset_of_direct_absorption_at_10_per_μm_eV": 2.99, "direct_absorption_at_589_nm_per_μm": 0.02, "efficiency_of_an_ideal_solar_cell_0.5_μm_thick_by_direct_absorption_percent": 4.4}, "structure": {"cell": {"a": 7.672, "b": 4.428, "c": 8.491, "beta": 107.54}, "sites": [["K", "1a", 0, 0, 0], ["K", "1e", 0.5, 0.5, 0], ["Dy", "1f", 0, 0.5, 0.5], ["Tm", "1g", 0.5, 0, 0.5], ["Te", "2m", 0.2396, 0, 0.7107], ["Te", "2n", 0.266, 0.5, 0.2907]], "relaxed_in": "r²SCAN+rVV10", "starting_structure": "a calculated one from the Alexandria database"}, "ground_state": {"method": "r²SCAN+rVV10", "program": "our DFT code", "energy_above_hull_meV_per_atom": 0, "magnetic_order_without_4f_moments": "none"}, "notes_on_the_results": {"notes": ["Every transition is moved up by 0.36 eV, which makes the least direct gap 1.93 eV, as in HSE06. That is also its band gap, to within 0.02 eV.", "The transition across r²SCAN+rVV10's least direct gap, at Γ, is weak: its Kane energy 2|p|²/m is 0.01 eV, as a mean over polarisations. That is summed over the 2 transitions within about 0.03 eV of the lowest. The first transition at that point whose mean Kane energy is 1 eV or more lies 1.06 eV higher.", "Direct absorption that is under 1 per μm, but can still matter in a thick piece, begins at the least direct gap of 1.93 eV.", "The polarisations' onsets lie close together: their spread, from where one reaches 1 per μm to where all do, is 0.07 eV.", "Up to 9 eV, the mean ε₂, smoothed by 0.1 eV, has peaks of 12 at 3.3 eV, 9.5 at 5.5 eV and 9.2 at 6.5 eV.", "Light of 589 nm lies above the direct gap, so the index there is the real part of a complex one, which we haven't tested and which can change fast with the wavelength. The mean index rises by 0.3334 from 656 to 486 nm, for an Abbe number of 5.4, which doesn't count, since the crystal absorbs at or near those wavelengths.", "Sunlight (AM1.5G) offers 16.4 mA/cm² above the band gap of 1.92 eV, of which a film 500 nm thick on a mirror, with no reflection at its front, absorbs 3.0. With only the radiative loss of a perfect absorber with that gap, a film's efficiency would be 4.4%.", "Spin–orbit coupling, which is left out, narrows the least direct gap by an estimated 0.31 eV, and may move the onsets by as much. The absorption at 589 nm could then be much stronger. A solar cell's efficiency could be far from this one.", "The remaining notes are on the crystal's structure and ground state.", "The ground state's band edges weren't searched for again with spin–orbit coupling, so its gap with that may be too wide."]}, "run_times": {"this_property": ["Our DFT code, HSE06 single point with band energies (8 atoms, 45 k-points, bands at 4 k-points): 2.5 min on 16 vCPUs (Intel Xeon).", "Our DFT code, r²SCAN+rVV10 single point with independent-particle optics (8 atoms, 72 k-points, 36-point k-mesh for the optics, 110 bands, k·p interpolation between the k-points): 97 s on 4 vCPUs (Intel Xeon).", "Our DFT code, r²SCAN+rVV10 single point with independent-particle optics (8 atoms, 72 k-points, 1 k-point for the optics, 27 empty bands): 44 s on 4 vCPUs (Intel Xeon).", "Together these used 49 vCPU-minutes."]}}